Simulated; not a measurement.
{"formula": "Na6MnS4", "space_group": "P6_3mc", "property": "effective masses", "method": {"name": "r²SCAN without spin–orbit coupling or phonons, as the bare bands' conductivity masses, averaged over each edge's carriers at 300 K", "program": "The DFT code and BoltzTraP2 26.3.1", "known_error": "We have no test on magnets or on bands as narrow as its holes', whose masses depend strongly on the functional, and whose real carriers often hop as small polarons."}, "notes": ["A carrier's mass is the harmonic mean over directions.", "The distance to the next band is the least at one k-point, among the states within 0.1 eV of the edge.", "The masses are averaged over magnetic domains.", "The moments are held in their order, which a real crystal may have lost at 300 K. Another order, even of nearly the same energy, can halve or double a heavy mass.", "The remaining notes are on the crystal's structure and ground state.", "r²SCAN can choose the wrong magnetic order, or give one to a crystal that really has none."], "caution": "The crystal's structure or ground state is in some doubt; see the notes after the results.", "values": {"electron_mass_mₑ": 0.37, "electron_masses_by_direction_mₑ": {"in the ab plane": 0.37, "along c": 0.38}, "electron_density_of_states_mass_mₑ": 0.36, "effective_density_of_conduction_states_at_300_K_per_cm3": 5.4e+18, "distance_to_the_next_conduction_band_of_its_spin_eV": 0.75, "hole_mass_mₑ": 8.4, "hole_masses_by_direction_mₑ": {"in the ab plane": 8.0, "along c": 9.1}, "hole_density_of_states_mass_mₑ": 7.5, "effective_density_of_valence_states_at_300_K_per_cm3": 5.1e+20, "distance_to_the_next_valence_band_of_its_spin_eV": 0.0}, "structure": {"cell": {"a": 8.956, "c": 6.919}, "sites": [["Na", "6c", 0.1464, 0.8536, 0], ["Na", "6c", 0.4679, 0.5321, 0.3312], ["Mn", "2b", "1/3", "2/3", 0.7137], ["S", "2b", "1/3", "2/3", 0.0617], ["S", "6c", 0.1862, 0.8138, 0.6049]], "relaxed_in": "r²SCAN", "starting_structure": "a measured one from the Crystallography Open Database"}, "ground_state": {"method": "r²SCAN", "program": "dft", "energy_above_hull_meV_per_atom": 0, "magnetic_order": "antiferromagnetic"}, "notes_on_the_results": {"notes": ["The magnetic cell is twice as large as the crystal's primitive cell. That folds the bands, so the next band can be the same one, brought from another wavevector.", "The remaining notes are on the crystal's structure and ground state.", "Learned potentials relaxed some other structures of this formula and put them higher, and DFT didn't calculate them, so one may still be lower.", "Without a U, the gap in r²SCAN of a compound with moments on an open d shell can be several times too narrow."]}, "run_times": {"this_property": ["r²SCAN single point with band energies, 6 runs (44 atoms, 108 k-points, spin-polarised): from 2.2 min (bands at 1 k-point) to 13 min (bands at 320 k-points) on 16 vCPUs (AMD EPYC), summing to 47 min.", "BoltzTraP2, band interpolation and Boltzmann transport (44 atoms, 14 bands, 273 irreducible k-points): 4 s on 4 vCPUs (AMD EPYC).", "Together these used 13 vCPU-hours."]}}